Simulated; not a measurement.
{"formula": "Yb2AlSi2", "space_group": "P4/mbm", "property": "optical response and colour of a metal", "method": {"name": "r²SCAN", "program": "dft", "known_error": "In our tests on 21 metals, its reflectance near 633 nm missed the measured one by 4 percentage points in the median, but by 19 to 28 in copper, TiN and AuAl₂, and in an earlier test by 38 in VN."}, "notes": ["The spectrum is that of independent particles, without local fields or spin–orbit coupling. The free electrons' damping isn't calculated, but taken as 0.1 eV. The transitions between bands are smeared by 0.1 eV, and their lifetimes, which would smooth peaks and dips, are left out.", "A reflectance is a flat surface's at normal incidence, and the colour is that of its mirror reflection in daylight. They and ε are means over polarisations. The film is free-standing and has that mean ε, and the sunlight is AM1.5G. The sphere is far smaller than the wavelength, and a value for a range is a mean over photon energy. The dip is the lowest clear local minimum from 390 to 750 nm, and its place is only rough.", "Correlation, which makes the electrons of a narrow f band heavier, is left out, so the real plasma energies are probably lower. r²SCAN misplaces the f levels of Yb, so the transitions from or to them are unreliable.", "The lowest plasmon is taken as the first energy at which ε₁ rises through zero with an ε₂ under 2, or under 5 if that zero is sharp. The strongest peak of energy loss can lie far higher. Over 8 eV ε₁ often grazes zero, so the plasmon can be many eV wide, and another zero could have counted. Its energy hasn't been tested against measurement.", "The remaining notes are on the crystal's structure and ground state.", "r²SCAN binds trivalent Yb too weakly, by about 0.6 eV for each Yb atom beyond its usual error, and divalent YbCl₂ by 0.4, in our tests against measurement. It also puts Yb's filled 4f levels too high, which narrows the gap of a compound of divalent Yb or closes it."], "caution": "The crystal's structure or ground state is in some doubt; see the notes after the results.", "values": {"unscreened_plasma_energy_of_free_electrons_eV": 2.66, "polarisation_of_plasmon_and_onset": "none, as they are those of the mean ε", "lowest_plasmon_eV": 15.29, "interband_onset_eV": null, "reflectance_percent": {"450 nm": 50, "550 nm": 43, "633 nm": 45, "650 nm": 46}, "permittivity_at_633_nm": {"ε1": 3.6, "ε2": 15}, "dip_in_reflectance": {"wavelength_nm": 580, "reflectance_percent": 42}, "interband_ε2": {"0.5 eV": 47, "0.75 eV": 48, "1 eV": 32, "1.25 eV": 20, "1.5 eV": 18, "2 eV": 14, "3 eV": 19, "5 eV": 7.4}, "colour_CIELAB": {"L*": 72, "a*": 2, "b*": -6, "C*": 6}, "sunlight_absorbed_by_an_opaque_piece_percent": 48, "daylight_through_a_10_nm_film_percent": 29, "width_of_hyperbolic_range_eV": 0.0, "absorption_of_a_small_sphere_in_water_um2_per_um3": {"400 to 700 nm": 13, "700 to 1350 nm": 6.7}, "mean_interband_ε2_from_800_to_2500_nm": 31}, "structure": {"cell": {"a": 6.786, "c": 4.332}, "sites": [["Yb", "4g", 0.1756, 0.6756, 0], ["Al", "2b", 0, 0, 0.5], ["Si", "4h", 0.3766, 0.8766, 0.5]], "relaxed_in": "r²SCAN", "starting_structure": "a measured one from the Crystallography Open Database"}, "ground_state": {"method": "r²SCAN", "program": "dft", "energy_above_hull_meV_per_atom": 0, "magnetic_order": "none"}, "notes_on_the_results": {"notes": ["The free electrons' plasma energy is 2.66 eV (2.7 across c and 2.6 along c). The mean ε₁ first rises through zero at 0.59 eV, but with an ε₂ of 46 that is too damped to count as a plasmon. The lowest zero that is sharp, or has little loss, is the plasmon at 15.29 eV.", "Up to 8 eV, the mean ε₂ of the transitions between bands has a local peak of 19 at 3.0 eV. It is already over 1 at 0.3 eV, the lowest energy that is looked at, so no onset is given. A clear window, in which it stays under 1 just above the plasmon, is looked for only where the plasmon lies under 5 eV.", "At 633 nm, depending on the polarisation, it reflects 46% across c and 42% along c, a contrast of 5 points by the unrounded values.", "The absorption of a small sphere of it in water has no strong, clear peak between 0.5 and 5 eV, but rises to 67 μm² per μm³ by 5 eV. The sphere's plasmon needs ε₁ near −3.5 and a small ε₂.", "From 3.20 eV to 5.31 eV, ε₁ is negative for one polarisation and positive for another, and that is the widest of several such stretches. But to count as hyperbolic it has to be larger in size than ε₂ in both, and no such range is 0.05 eV wide. Within that stretch it comes nearest at 4.16 eV, where ε is −6.6 + 13i across c and 4.1 + 8.1i along c.", "The remaining notes are on the crystal's structure and ground state.", "Learned potentials relaxed some other structures of this formula and put them higher, and DFT didn't calculate them, so one may still be lower.", "Spin–orbit coupling takes the ground state's density of states at the Fermi level from 0.92 to 2.98 per eV per atom. So large a change may come from a sharp peak, and is then unreliable."]}, "run_times": {"this_property": ["r²SCAN single point with independent-particle optics (10 atoms, 300 k-points, 78 empty bands): 66 min on 4 vCPUs (Intel Xeon)."]}}